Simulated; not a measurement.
{"formula": "BaPa(PO4)2", "space_group": "C2/c", "property": "relaxed structure and formation energy", "method": {"name": "r²SCAN", "program": "dft", "known_error": "On compounds of Pa to Cm in our tests, with or without rVV10, it missed over 50 measured formation enthalpies by 0.07 to 0.08 eV per atom and 147 volumes by 2.2% on average. Its competing phases and elements may have used any of our builds. Put on one zero, their energies agreed within 0.13 meV per atom in nine of ten, but about one magnetic run in fifty ended in another state."}, "notes": ["A learned potential took the relaxation's first steps, and DFT finished it. No distortion of lower symmetry was looked for, except any that an order of spins or orbitals brings, so the crystal may be unstable against one.", "The values with spin–orbit coupling rest on a further run, with no atom moved and the spins started along c. All the others leave it out. With Pa to Cm we haven't tested the coupling's effect on the formation energy against measurement, and it can differ much between functionals and between programs.", "The hull is built from a list of measured and predicted phases of these elements, in the same method. Most of those were relaxed by a learned potential and then loosely by DFT, which in a few left the potential's cell as it was.", "In our tests the cohesive energies of Th to Cm missed by up to 1 eV per atom.", "A label such as O1 counts that element's sites, in the structure's order.", "The formation energy is relative to bcc Ba, tetragonal Pa, black P (measured enthalpies usually start from red P or else from white P, which lies higher) and O₂ molecules.", "Our list of phases has no other structure of this formula, so none was compared.", "Few compounds of Pa have been made, so a missing competing phase is likelier than usual.", "A partly filled 5f shell has several states in r²SCAN, and a calculation can end in one that is up to 0.1 eV per atom above the lowest, with another gap and another ranking of the magnetic orders.", "The moments on protactinium are the spins alone, without the orbital moment, which opposes the spin and is usually as large or larger. The real moments on protactinium, and their order, may be quite different, or they may vanish.", "Protactinium has no stable isotope, so this crystal is radioactive.", "With spin–orbit coupling a gap in r²SCAN is usually too narrow, so it needn't be nearer the real one than the gap without.", "r²SCAN can choose the wrong magnetic order, or give one to a crystal that really has none."], "caution": "Some of these results are doubtful; see the notes after them.", "values": {"formation_energy_eV_per_atom": -3.109, "energy_above_hull_meV_per_atom": 0, "cohesive_energy_eV_per_atom": 6.27, "band_gap_eV": 1.18, "gap_is_direct": true, "least_direct_gap_eV": 1.18, "density_g_per_cm3": 5.77, "volume_Å3_per_atom": 13.4, "magnetic_order": "antiferromagnetic", "kind_of_order_is_decided_in_this_method": false, "net_moment_μB_per_formula_unit": 0.0, "formation_energy_with_spin_orbit_eV_per_atom": -3.108, "band_gap_with_spin_orbit_eV": 0.96, "dimensions_of_bonding": 3, "is_polar": false, "nearest_neighbours_Å": {"P–O": 1.54, "Pa–O": 2.32, "Ba–O": 2.78}, "neighbours": {"Ba": "12 O at 2.78 to 3.25 Å [2 more O at 3.52 Å]", "Pa": "8 O at 2.32 to 2.50 Å [2 more O at 3.34 Å]", "P": "4 O (3 at 1.54 and 1 at 1.55 Å)", "O1 and O2": "1 P at 1.54 Å, 1 Pa at 2.32 to 2.50 Å and 1 Ba at 2.78 to 3.01 Å", "O3 and O4": "1 P at 1.54 to 1.55 Å, 1 Pa at 2.37 to 2.46 Å and 2 Ba at 2.99 to 3.25 Å"}, "shortest_distances_of_other_pairs_Å": {"Ba–P": 3.62}, "lowest_mixture_of_other_formulas": [{"formula": "PaO(PO4)", "space_group": "C2/c", "share_of_atoms": 0.467, "formation_energy_eV_per_atom": -3.158, "structure_is_from": "Alexandria"}, {"formula": "Ba2P2O7", "space_group": "Pnma", "share_of_atoms": 0.458, "formation_energy_eV_per_atom": -3.018, "structure_is_from": "the Materials Project"}, {"formula": "Pa2O5", "space_group": "R-3m", "share_of_atoms": 0.058, "formation_energy_eV_per_atom": -3.848, "structure_is_from": "our own calculations"}, {"formula": "P", "space_group": "P2/c", "share_of_atoms": 0.017, "formation_energy_eV_per_atom": -0.02, "lies_below_the_elements_reference": true}], "energy_above_that_mixture_meV_per_atom": -27}, "structure": {"cell": {"a": 12.696, "b": 5.417, "c": 9.562, "beta": 102.1}, "sites": [["Ba", "4c", 0.25, 0.25, 0], ["Pa", "4e", 0, 0.1837, 0.25], ["P", "8f", 0.09, 0.2623, 0.609], ["O", "8f", 0.0288, 0.1866, 0.9103], ["O", "8f", 0.1092, 0.4821, 0.1802], ["O", "8f", 0.1252, 0.2774, 0.4643], ["O", "8f", 0.1531, 0.0566, 0.7031]], "relaxed_in": "r²SCAN", "before_relaxation": {"source": "a guess, made by putting other elements into another crystal's structure, and relaxing or resizing it with learned potentials", "space_group": "C2/c", "cell": {"a": 12.783, "b": 5.414, "c": 9.542, "beta": 102.76}, "sites": [["Ba", "4c", 0.25, 0.25, 0], ["Pa", "4e", 0, 0.1805, 0.25], ["P", "8f", 0.0885, 0.2645, 0.6099], ["O", "8f", 0.0297, 0.1914, 0.9113], ["O", "8f", 0.1094, 0.4825, 0.1832], ["O", "8f", 0.1237, 0.2795, 0.4657], ["O", "8f", 0.1504, 0.0555, 0.7028]]}}, "notes_on_the_results": {"notes": ["The lowest orders that were compared lie within 1 meV per magnetic atom of each other, so in this method the crystal would order only below about 10 K, if at all, unless other pairs of spins couple more strongly.", "Through its 12 O, Ba shares faces with 2 Pa, edges with 2 Ba, 2 Pa and 4 P, and corners with 4 Ba, 2 Pa and 4 P. Through its 8 O, Pa shares faces with 2 Ba, edges with 2 Ba and 2 P, and corners with 2 Ba and 4 P. Through its 4 O, P shares edges with 2 Ba and 1 Pa, and corners with 2 Ba and 2 Pa.", "The relaxed crystal is itself among the listed phases, one built by analogy with a form of BaNpP₂O₈.", "The magnetic order is undecided, since the lowest states are too close to rank with confidence.", "The gap depends on the order: in r²SCAN and on the same k-points, another state, with a net moment of 1.0 μB per formula unit, has a gap that is 0.11 eV narrower.", "The band gap is direct, at the zone-boundary point k = (0.5, 0.5, 0). The conduction bands are as low at the zone-boundary point k = (0.5, 0.5, −0.5), to within 0.01 eV. r²SCAN puts the filled 5f levels of protactinium too high and the empty ones too low, so the real gap may be much wider than r²SCAN's, as it was by 1.5 to 2 eV in our tests of three dioxides. Here k is in the reciprocal axes of the conventional cell.", "A run with spin–orbit coupling can settle in several states, so it was started both afresh and from the saved density of a run without the coupling. The start from the density gives the values with the coupling, since it ended 106 meV per Pa atom below the fresh start, which had a gap of 0.63 eV. These starts can't rule out a still lower state. Each run that read the density was on the DFT code, and its time includes a repeat of the run that saved it."]}, "run_times": {"relaxation_and_ground_state": ["The learned potential PET-MAD, first guess at the structure, which DFT may not use (24 atoms): 12 s on 4 vCPUs (AMD EPYC).", "r²SCAN single point, 2 runs (24 atoms): 25 s (50 k-points, light settings) and 45 s (30 k-points, spin-polarised) on 4 vCPUs (Intel Xeon).", "r²SCAN single point, 15 runs (spin-polarised): from 14 s (48 atoms, 24 k-points, light settings) to 70 s (24 atoms, 120 k-points) on 16 vCPUs, summing to 7.1 min.", "r²SCAN relaxation, 3 runs (24 atoms, spin-polarised): from 31 s (60 k-points, 6 steps) to 52 s (120 k-points, 7 steps) on 16 vCPUs, summing to 2.2 min.", "r²SCAN single point with band energies, 3 runs (24 atoms, spin-polarised): from 28 s (24 k-points, bands at 11 k-points) to 86 s (120 k-points, bands at 57 k-points) on 16 vCPUs (Intel Xeon), summing to 3.2 min.", "r²SCAN+SOC single point with band energies, 2 runs (24 atoms, 24 k-points): 72 s (bands at 11 k-points) and 3.3 min (with a search for the band edges over many further k-points) on 16 vCPUs (Intel Xeon).", "r²SCAN+SOC single point with band energies, 2 runs (24 atoms, 24 k-points): 26 min (bands at 11 k-points) and 86 min (with a search for the band edges over many further k-points) on 4 vCPUs (Intel Xeon).", "Together these used 12 vCPU-hours."]}}